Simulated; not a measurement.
{"formula": "Ni3Ir", "space_group": "I4/mmm", "property": "magnetocrystalline anisotropy and orbital moments", "method": {"name": "r²SCAN with spin–orbit coupling, in the projected form, by second variation, summed by tetrahedra", "program": "dft", "known_error": "On 20 ferromagnetic metals in our tests, given their measured structures and orders, it had the measured easy direction for 16 and the anisotropy constant within a factor of two for 10, but another order can reverse its sign. r²SCAN has no unique form for spins that can tilt. On 60 random magnets with small cells, in the DFT code but with smearing, older PAW data and coarser k-meshes, the spin–orbit part in its multicollinear form, which we trust less, differed from the projected form's by a median of 21%, and had the other sign for 6. In the projected form, second variation came within 10% of self-consistent runs for 56 of the 58 of those that had both."}, "notes": ["The anisotropy field is 2K/M, the magnetic hardness is √(K/μ₀M²), and the bound on the energy product is for a coercivity as large as that field.", "With so heavy an element, second variation can be a third off a self-consistent result.", "The anisotropy is for 0 K, and includes the dipolar energy. We haven't tested the orbital moments against measurements.", "An element's sites are numbered as they come in the structure.", "The remaining notes are on the crystal's structure and ground state.", "The magnetic orders were compared without spin–orbit coupling, which is strong on Ir, and can change which is lowest.", "r²SCAN can give a metal moments that are too large, or that the real one lacks, and can choose the wrong order."], "structure": {"cell": {"a": 3.579, "c": 7.241}, "sites": [["Ni", "2a", 0, 0, 0], ["Ni", "4d", 0, 0.5, 0.25], ["Ir", "2b", 0, 0, 0.5]], "relaxed_in": "r²SCAN", "starting_structure": "a calculated one from the Alexandria database"}, "values": {"anisotropy_constant_MJ_per_m3": 15.3, "anisotropy_energy_meV_per_magnetic_atom": 1.1, "easy_axis": "c", "direction_is_clear_of_the_k_point_error": true, "anisotropy_field_T": 49, "magnetic_hardness_parameter": 5.6, "bound_on_the_energy_product_kJ_per_m3": 122, "spin_magnetisation_T": 0.78, "orbital_moments_μB": {"spins along c": {"Ni1": 0.047, "Ni2": 0.059, "Ir": 0.096}, "spins along a": {"Ni1": 0.052, "Ni2": 0.052, "Ir": 0.109}}}, "ground_state": {"method": "r²SCAN", "program": "dft", "energy_above_hull_meV_per_atom": 24, "magnetic_order": "ferromagnetic"}, "notes_on_the_results": {"notes": ["Spin–orbit coupling is added to the collinear state by second variation. In r²SCAN the spin moments within atomic spheres are Ni1 0.77, Ni2 0.87, Ir 0.78 μB. The magnetic atoms are taken to be those of Ni1, Ni2 and Ir.", "The easy axis is c. Spins at right angles to it, along a, cost 1.11 meV per magnetic atom more, so K = 15.31 MJ/m³, to within about 0.48 from the k-points and how they are summed.", "In meV per magnetic atom, the energy along a less that along c is made of +1.14 from spin–orbit coupling in second variation with smearing, −0.04 from removing the smearing and +0.00 from the dipolar fields between the atoms (without a sample's shape). Half the change in each element's spin–orbit energy is Ni −0.30, Ir +1.31. That splits what two elements cause together equally between them, and would add up to the first part if second order were exact.", "Orbital moments are means over a site's atoms, projected on orthogonalised (Löwdin) atomic orbitals, in second variation, and positive where parallel to the atom's spin.", "The dipolar part is summed over the spin density of the run without spin–orbit coupling. It leaves out each atom's field on itself, taking an atom to be all the points that lie nearest to it.", "In its projected form, r²SCAN sees the spin density only along the direction that is being tested, so a tilt of the spins away from that direction has no exchange field.", "The finest k-mesh has 6,912 points. The directions' energies are summed on it by tetrahedra, which have no smearing but converge more slowly with the k-mesh. The density, the spin and orbital moments and the elements' shares have a Gaussian smearing of 0.1 eV. The PAW data and the cutoff, of 627 eV, are the defaults of the DFT code.", "The remaining notes are on the crystal's structure and ground state.", "Another structure of this formula, one from Alexandria in space group Pnma, lies 9 meV per atom below the crystal."]}, "run_times": {"this_property": ["r²SCAN single point (4 atoms, 864 k-points, spin-polarised): 11 s on 4 vCPUs (Intel Xeon).", "NumPy and SciPy, dipolar sum over the spin density: 2 s on 4 vCPUs (Intel Xeon).", "r²SCAN single point with force-theorem magnetic anisotropy, continued from the converged state (4 atoms, 864 k-points, 6,912-point k-mesh for the non-self-consistent bands, spin-polarised): 92 s on 4 vCPUs (Intel Xeon).", "Together these used 7.0 vCPU-minutes."]}}